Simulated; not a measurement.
{"formula": "LaCo3Cr4O12", "space_group": "Im-3", "property": "band gap", "method": {"name": "HSE06, without phonons or spin–orbit coupling", "program": "dft", "known_error": "In our tests on 44 magnetic insulators of 3d metals, HSE06 missed the measured gap, mostly an edge of absorption, by 0.7 eV on average, and was usually too wide."}, "notes": ["Whether the gap is direct is judged in the zone of the magnetic cell, which is twice as large as the crystal's primitive cell and folds its bands.", "The remaining notes are on the crystal's structure and ground state.", "r²SCAN+U can choose the wrong magnetic order, or give one to a crystal that really has none."], "structure": {"cell": {"a": 7.349}, "sites": [["La", "2a", 0, 0, 0], ["Co", "6b", 0, 0.5, 0.5], ["Cr", "8c", 0.25, 0.25, 0.25], ["O", "24g", 0, 0.1746, 0.312]], "relaxed_in": "r²SCAN+U (U = 2.3 eV on Co and 1 eV on Cr)", "starting_structure": "a calculated one from the Alexandria database"}, "values": {"band_gap_eV": 2.29, "gap_type": "indirect, but nearly direct", "least_direct_gap_eV": 2.31, "sizes_of_the_largest_moments_within_atomic_spheres_μB": {"Cr": 2.39, "Co": 1.82}}, "ground_state": {"method": "r²SCAN+U", "program": "dft", "energy_above_hull_meV_per_atom": 62, "band_gap_eV": 1.02, "magnetic_order": "antiferromagnetic"}, "run_times": {"this_property": ["HSE06 single point with band energies (40 atoms, 3×3×3 k-mesh, bands at 3 k-points, spin-polarised): 88 s on 32 vCPUs (AMD EPYC)."]}}